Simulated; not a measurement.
{"formula": "Na6Zn(SO4)4·2H2O", "space_group": "P-1", "property": "orbital make-up of the electronic states", "method": {"name": "r²SCAN, with Löwdin's projections of the states", "program": "our DFT code", "known_error": "In our tests on 61 crystals, our DFT code and VASP agreed within 0.05 eV on a centre and 1 point on a share nine times in ten, but another choice of orbitals often changes a share by 10 to 60% of itself, and typically moves a centre by 0.1 eV, or by 0.3 for an early metal's d and 0.7 for a metal's p."}, "notes": ["Our DFT code projects the states on free atoms' orbitals, made orthogonal by Löwdin's method, and our own script averages over energy, so counts and shares are approximate.", "A shell's centre is the mean energy of the middle 80% of its filled states, over all its element's atoms, and its marks are the means around their 10% and 90% points. Its count includes its share of the bonds, so a formally empty shell has one too.", "What a shell has below the lowest energy that is counted, as in the 2s bands of N, O and F, is left out, so its count can be short.", "In our tests against measurement (in arXiv:1505.05245 and arXiv:2007.11150), r²SCAN put the d states of Zn and Cd 1.6 to 3.2 eV too high.", "Energies are from the valence-band top, and states are counted down to −12 eV, or −17 for Zn 3d. A shell may have gaps between its marks, so its centre is a mean and needn't be a level. Weight in a distant band can pull a mark far out, and the centre too.", "The shares of the highest filled and the lowest empty state are means over any states that are degenerate with them. Those within 0.3 eV can differ, since a flatter band nearby can outweigh that state.", "The remaining notes are on the crystal's structure and ground state.", "The gap in r²SCAN is typically 20 to 30% too narrow, by our tests."], "caution": "Some of these results are doubtful; see the notes after them.", "values": {"filled_shells": {"Zn 3d": {"electrons_per_atom": 10.0, "centre_eV": -3.8, "lower_mark_eV": -5.3, "upper_mark_eV": -1.9}, "H 1s": {"electrons_per_atom": 0.4, "centre_eV": -7.52, "lower_mark_eV": -8.8, "upper_mark_eV": -4.3}, "S 3p": {"electrons_per_atom": 1.2, "centre_eV": -5.84, "lower_mark_eV": -6.5, "upper_mark_eV": -3.9}, "O 2p": {"electrons_per_atom": 5.0, "centre_eV": -2.78, "lower_mark_eV": -6.7, "upper_mark_eV": -0.3}}, "shares_within_0.3_eV_of_the_valence_band_top_percent": {"O 2p": 96, "Zn 3d": 3, "the rest": 1}, "shares_within_0.3_eV_of_the_conduction_band_bottom_percent": {"O 2p": 4, "H 1s": 4, "the rest": 91}, "shares_of_the_highest_filled_state_percent": {"O 2p": 95, "Zn 3d": 4, "the rest": 1}, "shares_of_the_lowest_empty_state_percent": {"H 1s": 4, "O 2p": 3, "the rest": 93}}, "structure": {"cell": {"a": 6.033, "b": 6.759, "c": 10.076, "alpha": 109.38, "beta": 92.99, "gamma": 104.84}, "sites": [["Na", "2i", 0.0468, 0.4569, 0.6697], ["Na", "2i", 0.389, 0.1997, 0.4617], ["Na", "2i", 0.4424, 0.8128, 0.1044], ["Zn", "1a", 0, 0, 0], ["H", "2i", 0.0118, 0.2485, 0.8672], ["H", "2i", 0.0806, 0.3894, 0.0339], ["S", "2i", 0.123, 0.9415, 0.6746], ["S", "2i", 0.4445, 0.4058, 0.1996], ["O", "2i", 0.0152, 0.2773, 0.4236], ["O", "2i", 0.0141, 0.9017, 0.316], ["O", "2i", 0.0361, 0.734, 0.0388], ["O", "2i", 0.1744, 0.9307, 0.8189], ["O", "2i", 0.2655, 0.5211, 0.1967], ["O", "2i", 0.335, 0.1642, 0.1228], ["O", "2i", 0.348, 0.0146, 0.6279], ["O", "2i", 0.365, 0.5172, 0.8735], ["O", "2i", 0.4635, 0.5531, 0.6522]], "relaxed_in": "r²SCAN", "starting_structure": "a calculated one from the Materials Project"}, "ground_state": {"method": "r²SCAN", "program": "our DFT code", "energy_above_hull_meV_per_atom": 0, "magnetic_order": "none"}, "notes_on_the_results": {"notes": ["The rest of the states lies in shells that aren't named, such as most elements' outer s, or in no orbital, as between the atoms. At the conduction-band bottom it is so large that the named shells are a poor description. Most metals' empty p shells aren't projected on, so their neighbours' counts and shares take in part of that weight."]}, "run_times": {"this_property": ["Our DFT code, r²SCAN single point with density of states (33 atoms, 60 k-points, 540-point k-mesh for the density of states): 78 s on 16 vCPUs (AMD EPYC)."]}}